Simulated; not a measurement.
{"formula": "SrTiRh", "space_group": "P4/nmm", "property": "Bader charges", "method": {"name": "r²SCAN, with Bader's analysis of the density", "program": "our DFT code", "known_error": "In our tests on over 100 crystals, our DFT code's and VASP's mean charges of an element differed by 0.01 e in the median, and by about 0.3 e at most, in perchlorates, where our DFT code's match a calculation with all the electrons."}, "notes": ["A Bader charge is not an oxidation state: in a salt it's usually smaller, and in an alloy it also counts how the atoms share the space.", "Our own script averages the atoms' charges, and gives any maximum of the density on a bond between two like atoms of a non-metal or metalloid to those atoms.", "Electrons between the atoms, as in an electride, count as an atom's unless the density has a maximum there."], "values": {"mean_charges_e": {"Sr": 1.21, "Ti": 1.24, "Rh": -2.45}, "mean_basin_volumes_Å3": {"Sr": 25.7, "Ti": 12.0, "Rh": 41.5}}, "structure": {"origin_choice": 2, "cell": {"a": 4.265, "c": 8.713}, "sites": [["Sr", "2c", 0.25, 0.25, 0.3236], ["Ti", "2a", 0.75, 0.25, 0], ["Rh", "2c", 0.25, 0.25, 0.8482]], "relaxed_in": "r²SCAN", "starting_structure": "a calculated one from the Alexandria database"}, "ground_state": {"method": "r²SCAN", "program": "our DFT code", "energy_above_hull_meV_per_atom": 88, "magnetic_order": "none"}, "run_times": {"this_property": ["Our DFT code, r²SCAN single point with Bader charges (6 atoms, 512 k-points): 14 s on 4 vCPUs (AMD EPYC)."]}}